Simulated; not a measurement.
{"formula": "ZnGa2SiAs4", "space_group": "I-42m", "property": "point defect", "of": {"defect": "Pm on Zn's site"}, "method": {"name": "HSE06 supercell at one k-point, with the atoms held where r²SCAN left them after a search in PBEsol, and corrected for its size, with the 4f electrons of Pm held in the core, as many as Pm³⁺ has", "program": "VASP 6.6.1, with our DFT code for the band gap and the permittivities, and pydefect 0.10.1 for the correction", "known_error": "This sort of defect wasn't checked systematically, but donors' levels deeper than 0.1 eV were 0.3 eV from measured ones on average, and anion vacancies' 0.5 eV; any level at which the 4f shell of Pm gains or loses an electron is missing, and so is any charge that needs one."}, "notes": ["The 4f electrons of Pm are held in the core, so any band edge, level or trapping that they would bring is left out.", "Only the nearest neighbours are listed, so longer bonds may be left out.", "A shallow level's depth isn't the hybrid's own, since the model takes its mass and permittivity from the study in r²SCAN.", "The remaining notes are on the crystal's structure and ground state.", "The gap in r²SCAN is typically 20 to 30% too narrow, by our tests."], "structure": {"cell": {"a": 5.637, "c": 11.126}, "sites": [["Zn", "2a", 0, 0, 0], ["Ga", "4d", 0, 0.5, 0.25], ["Si", "2b", 0, 0, 0.5], ["As", "8i", 0.2435, 0.2435, 0.3781]], "relaxed_in": "r²SCAN", "starting_structure": "a calculated one from the Alexandria database"}, "values": {"host_band_gap_eV": 1.68, "stable_charges": [1, 0], "transition_levels": [{"charges": "+1/0", "above_valence_band_eV": 1.68, "below_conduction_band_eV": 0.0, "kind": "shallow donor"}]}, "ground_state": {"method": "r²SCAN", "program": "our DFT code", "energy_above_hull_meV_per_atom": 1, "magnetic_order": "none"}, "notes_on_the_results": {"notes": ["Charges from +1 to −3 were calculated, in a supercell of 48 atoms whose images lie 10.5 Å apart. There, at one mean-value k-point, away from Γ, VASP relaxed 17 defect structures with PBEsol, and then, with r²SCAN, the best at each charge that the defect held. A relaxation stops, often at its first step in the second functional, once it is predicted to gain under 4 meV more in the first or 8 meV in the second, and that gain is counted. One that runs out of steps may have up to 50 meV left. The size correction (after Kumagai and Oba) uses a static permittivity of 13.1.", "VASP then ran HSE06 on four of the defect's structures and on the perfect cell, with the atoms held. Those are the states that were stable in r²SCAN or might become so, and the hybrid hasn't tested any other charge. The valence-band top is the perfect cell's highest level, moved by r²SCAN's step from its k-point to the true top, and the gap of 1.7 eV is HSE06's by our DFT code.", "As the Fermi level rises through the gap, the defect's charge goes from +1 to 0. (+1/0) is shallow: no deeper state of its electron was found, and a hydrogen-like model with a calculated band mass of 0.1 free-electron masses binds it by under 0.01 eV. No negative state was found to be stable in the gap (though the crossing (+1/−1) lies only 0.13 eV inside the conduction band).", "Counting from the valence-band top, the study from r²SCAN's energies, in the same gap, has (+1/0) at 1.62 eV.", "At a charge of +1, it has 4 As at 2.79 Å, where Zn had 4 As at 2.45 Å."]}, "run_times": {"this_property": ["Our DFT code, r²SCAN single point (8 atoms, 75 k-points): 11 s on 4 vCPUs (AMD EPYC).", "Our DFT code, HSE06 single point with band energies (8 atoms, 5×5×5 k-mesh, bands at 3 k-points): 82 s on 16 vCPUs (AMD EPYC).", "Our DFT code, r²SCAN single point with band energies (8 atoms, 5×5×5 k-mesh, bands at 4 k-points): 11 s on 4 vCPUs (AMD EPYC).", "Our DFT code, r²SCAN DFPT Γ-point phonons, permittivity and Born charges with their ground state (8 atoms, 147 k-points, 8×8×8 k-mesh for the density and further k-points of its own for the field's response): 42 s on 16 vCPUs (AMD EPYC).", "pydefect, finite-size charge corrections, 21 runs: 2 to 6 s each on 4 vCPUs, summing to 64 s.", "Its runs, timed or not, include those on the perfect crystal, and the semilocal search for the defect's structures."]}}